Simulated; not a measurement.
{"formula": "TlSrInCl6", "space_group": "P-31c", "property": "relaxed structure and formation energy", "method": {"name": "r²SCAN+rVV10", "program": "our DFT code"}, "notes": ["A learned potential took the relaxation's first steps, and DFT finished it. No distortion of lower symmetry was looked for, except any that an order of spins or orbitals brings, so the crystal may be unstable against one.", "The values with spin–orbit coupling rest on a further run, with no atom moved. All the others leave it out. In our tests on six compounds, our DFT code and VASP differed by 0.01 eV per atom on average in the coupling's effect on the formation energy.", "The hull is built from a list of measured and predicted phases of these elements, in the same method. Most of those were relaxed by a learned potential and then loosely by DFT, which in a few left the potential's cell as it was.", "Without spin–orbit coupling, which lowers free atoms of Tl, Pb, Bi and Po, the cohesive energy is too high.", "Our list of phases has no other structure of this formula, so none was compared.", "Without spin–orbit coupling, the gap in r²SCAN+rVV10 of a halide of Tl or Pb is typically about 10% too narrow."], "structure": {"cell": {"a": 7.173, "c": 12.66}, "sites": [["Tl", "2b", 0, 0, 0], ["Sr", "2c", "1/3", "2/3", 0.25], ["In", "2d", "2/3", "1/3", 0.25], ["Cl", "12i", 0.0379, 0.3884, 0.6335]], "relaxed_in": "r²SCAN+rVV10", "before_relaxation": {"source": "a calculated one from the Alexandria database", "space_group": "P-31c", "cell": {"a": 7.237, "c": 13.474}, "sites": [["Tl", "2b", 0, 0, 0], ["Sr", "2c", "1/3", "2/3", 0.25], ["In", "2d", "2/3", "1/3", 0.25], ["Cl", "12i", 0.037, 0.3858, 0.6397]]}}, "values": {"formation_energy_eV_per_atom": -1.86, "energy_above_hull_meV_per_atom": 53, "cohesive_energy_eV_per_atom": 3.51, "band_gap_eV": 3.62, "gap_is_direct": false, "least_direct_gap_eV": 3.65, "density_g_per_cm3": 3.65, "volume_Å3_per_atom": 31.34, "magnetic_order": "none", "formation_energy_with_spin_orbit_eV_per_atom": -1.838, "band_gap_with_spin_orbit_eV": 3.56, "least_direct_gap_with_spin_orbit_eV": 3.61, "dimensions_of_bonding": 3, "is_polar": false, "nearest_neighbours_Å": {"In–Cl": 2.53, "Sr–Cl": 2.89, "Tl–Cl": 3.15}, "neighbours": {"Tl": "6 Cl at 3.15 Å [TlCl₆ octahedron, angles 86 to 94°]", "Sr": "6 Cl at 2.89 Å [SrCl₆ octahedron, angles 74 to 96°]", "In": "6 Cl at 2.53 Å [InCl₆ octahedron, angles 87 to 94°]", "Cl": "1 In at 2.53 Å, 1 Sr at 2.89 Å and 1 Tl at 3.15 Å"}, "lowest_mixture_of_other_formulas": [{"formula": "Tl3InCl6", "space_group": "P4_2/m", "share_of_atoms": 0.37, "formation_energy_eV_per_atom": -1.358, "structure_is_by_analogy": true}, {"formula": "SrCl2", "space_group": "Pnma", "share_of_atoms": 0.333, "formation_energy_eV_per_atom": -2.932, "structure_is_by_analogy": true}, {"formula": "InCl3", "space_group": "C2/m", "share_of_atoms": 0.296, "formation_energy_eV_per_atom": -1.461, "structure_is_by_analogy": true}], "energy_above_that_mixture_meV_per_atom": 53}, "notes_on_the_results": {"notes": ["Through its 6 Cl, Tl shares corners with 6 Sr and 6 In. Through its 6 Cl, Sr shares edges with 3 In, and corners with 6 Tl. Through its 6 Cl, In shares edges with 3 Sr, and corners with 6 Tl.", "The formation energy is relative to hcp Tl, fcc Sr (ferromagnetic in r²SCAN+rVV10, unlike the real metal; the moments lower that metal by about 8 meV per Sr atom), fcc In and Cl₂ molecules.", "The SrCl₂ in the mixture lies 9 meV per atom below a measured form, which is in space group Fm-3m (COD 1541509).", "No moments survive from a start with parallel spins.", "The band gap is indirect, from Γ to M. The least direct gap lies at Γ."], "on_the_method": {"known_error": "On compounds with a large volume per atom in our tests, it missed measured formation enthalpies by 0.06 eV per atom and volumes by 1.7% on average. Its competing phases and elements may have used any of our builds. Put on one zero, their energies agreed within 0.13 meV per atom in nine of ten, but about one magnetic run in fifty ended in another state."}}, "run_times": {"relaxation_and_ground_state": ["The learned potential PET-MAD, first guess at the structure, which DFT may not use (18 atoms): 14 s on 4 vCPUs (AMD EPYC).", "Our DFT code, r²SCAN+rVV10 single point (18 atoms, 32 k-points, spin-polarised): 9 s on 16 vCPUs (Intel Xeon).", "Our DFT code, r²SCAN+rVV10 single point (18 atoms, 12 k-points): 17 s on 4 vCPUs (Intel Xeon).", "Our DFT code, r²SCAN+rVV10 relaxation, 3 runs (18 atoms): from 5 s (32 k-points, 2 steps) to 17 s (32 k-points, 7 steps) on 16 vCPUs, summing to 34 s.", "Our DFT code, r²SCAN+rVV10 single point with band energies, 2 runs (18 atoms, 32 k-points): 7 s (bands at 24 k-points) and 9 s (bands at 9 k-points) on 16 vCPUs (Intel Xeon).", "Our DFT code, r²SCAN+rVV10+SOC single point with band energies (18 atoms, 12 k-points, bands at 8 k-points): 28 s on 16 vCPUs (Intel Xeon).", "Together these used 25 vCPU-minutes."]}}